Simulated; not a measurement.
{"formula": "Y3Al3Sn2", "space_group": "Cmcm", "property": "relaxed structure and formation energy", "method": {"name": "r²SCAN", "program": "dft", "known_error": "On alloys and other crystals with few anions or none in our tests, it missed measured formation enthalpies by 0.05 eV per atom and volumes by 1.5% on average. Its competing phases and elements may have used any of our builds. Put on one zero, their energies agreed within 0.13 meV per atom in nine of ten, but about one magnetic run in fifty ended in another state."}, "notes": ["The values with spin–orbit coupling rest on a further run, with no atom moved. All the others leave it out.", "The hull is built from a list of measured and predicted phases of these elements, in the same method. Most of those were relaxed by a learned potential and then loosely by DFT, which in a few left the potential's cell as it was.", "In our tests the cohesive energies of 22 transition metals missed by 0.4 eV per atom on average, and a compound carries its elements' errors in proportion.", "The states at the Fermi level are averaged over about 0.1 eV.", "A label such as Y1 counts that element's sites, in the structure's order.", "The formation energy is relative to hcp Y (ferromagnetic in r²SCAN, unlike the real metal; the moments lower that metal by about 40 meV per Y atom), fcc Al and grey Sn.", "Our list of phases has no other structure of this formula, so none was compared.", "r²SCAN puts grey tin, the reference for Sn, about 0.1 eV per atom too far below white tin, the metal (against the real difference in Mehl et al., arXiv:2010.07168). So a metal's formation energy can be about 0.1 eV too high for each Sn atom, as our fit to measured intermetallics also finds, with a wide scatter. That changes its energy above the hull only where elemental Sn is a competing phase."], "caution": "Some of these results are doubtful; see the notes after them.", "structure": {"cell": {"a": 4.43, "b": 11.195, "c": 15.265}, "sites": [["Y", "4c", 0, 0.1567, 0.25], ["Y", "8f", 0, 0.436, 0.1132], ["Al", "4c", 0, 0.8857, 0.25], ["Al", "8f", 0, 0.106, 0.0386], ["Sn", "8f", 0, 0.2754, 0.6086]], "relaxed_in": "r²SCAN", "before_relaxation": {"source": "a guess, made by putting other elements into a known structure and scaling its cell", "space_group": "Cmcm", "cell": {"a": 4.162, "b": 11.622, "c": 16.181}, "sites": [["Y", "4c", 0, 0.0551, 0.25], ["Y", "8f", 0, 0.3491, 0.0905], ["Al", "4c", 0, 0.7794, 0.25], ["Al", "8f", 0, 0.0691, 0.0586], ["Sn", "8f", 0, 0.3563, 0.6208]]}}, "values": {"formation_energy_eV_per_atom": -0.556, "energy_above_hull_meV_per_atom": 104, "cohesive_energy_eV_per_atom": 4.26, "band_gap_eV": 0.0, "states_at_fermi_level_per_eV_per_atom": 0.49, "unenhanced_sommerfeld_coefficient_mJ_per_K2_per_mol_of_atoms": 1.15, "density_g_per_cm3": 5.13, "volume_Å3_per_atom": 23.66, "magnetic_order": "none", "formation_energy_with_spin_orbit_eV_per_atom": -0.557, "band_gap_with_spin_orbit_eV": 0.0, "states_at_fermi_level_with_spin_orbit_per_eV_per_atom": 0.49, "dimensions_of_bonding": 3, "is_polar": false, "nearest_neighbours_Å": {"Al–Al": 2.65, "Al–Sn": 2.8, "Y–Al": 3.03}, "neighbours": {"Y1": "5 Al (1 at 3.03, 2 at 3.28 and 2 at 3.39 Å), 4 Sn at 3.18 Å and 2 Y at 3.76 Å", "Y2": "6 Al (2 at 3.10, 2 at 3.13 and 2 at 3.24 Å), 3 Sn (1 at 3.23 and 2 at 3.24 Å) and 2 Y at 3.74 and 3.76 Å [1 more Sn at 3.83 Å]", "Al1": "2 Sn at 2.81 Å and 7 Y (1 at 3.03, 4 at 3.10 and 2 at 3.39 Å)", "Al2": "1 Al at 2.65 Å, 3 Sn (2 at 2.80 and 1 at 2.94 Å) and 5 Y (2 at 3.13, 2 at 3.24 and 1 at 3.28 Å)", "Sn": "4 Al (2 at 2.80, 1 at 2.81 and 1 at 2.94 Å) and 5 Y (2 at 3.18, 1 at 3.23 and 2 at 3.24 Å) [1 more Y at 3.83 Å]"}, "lowest_mixture_of_other_formulas": [{"formula": "YAl3", "space_group": "P6_3/mmc", "share_of_atoms": 0.5, "formation_energy_eV_per_atom": -0.468, "structure_is_from": "the Materials Project"}, {"formula": "YSn", "space_group": "Cmcm", "share_of_atoms": 0.5, "formation_energy_eV_per_atom": -0.853, "structure_is_by_analogy": true}], "energy_above_that_mixture_meV_per_atom": 104}, "notes_on_the_results": {"notes": ["DFT reaches this structure both by itself and after a learned potential has taken the relaxation's first steps. No distortion of lower symmetry was looked for, except any that an order of spins or orbitals brings, so the crystal may be unstable against one.", "The crystal's relaxation moved far from the starting structure.", "No lower state came from starting with parallel or opposed spins."]}, "run_times": {"relaxation_and_ground_state": ["The learned potential PET-MAD, first guess at the structure, which DFT may not use (16 atoms): 13 s on 4 vCPUs (AMD EPYC).", "r²SCAN single point, 3 runs (16 atoms): from 10 s (96 k-points, light settings) to 29 s (24 k-points, spin-polarised) on 4 vCPUs (AMD EPYC), summing to 62 s.", "r²SCAN single point, 9 runs: from 9 s (16 atoms, 96 k-points, spin-polarised, light settings) to 22 s (32 atoms, 48 k-points, spin-polarised, light settings) on 16 vCPUs (AMD EPYC), summing to 2.1 min.", "r²SCAN relaxation, 3 runs (16 atoms): from 7 s (40 k-points, 2 steps) to 24 s (40 k-points, 11 steps) on 16 vCPUs, summing to 54 s.", "r²SCAN single point with band energies (16 atoms, 180 k-points, bands at 130 k-points): 19 s on 16 vCPUs (AMD EPYC).", "r²SCAN single point with density of states (16 atoms, 54 k-points, 432-point k-mesh for the density of states): 17 s on 16 vCPUs (Intel Xeon).", "r²SCAN+SOC single point with density of states (16 atoms, 54 k-points, 432-point k-mesh for the density of states): 41 s on 16 vCPUs (AMD EPYC).", "Together these used 74 vCPU-minutes."]}}